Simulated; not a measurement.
{"formula": "Zr2TiNi4As4", "space_group": "Pm", "property": "orbital make-up of the electronic states", "method": {"name": "r²SCAN, with Löwdin's projections of the states", "program": "our DFT code", "known_error": "In our tests on 61 crystals, our DFT code and VASP agreed within 0.05 eV on a centre and 1 point on a share nine times in ten, but another choice of orbitals often changes a share by 10 to 60% of itself, and typically moves a centre by 0.1 eV, or by 0.3 for an early metal's d and 0.7 for a metal's p."}, "notes": ["Our DFT code projects the states on free atoms' orbitals, made orthogonal by Löwdin's method, and our own script averages over energy, so counts and shares are approximate.", "A shell's centre is the mean energy of the middle 80% of its filled states, over all its element's atoms, and its marks are the means around their 10% and 90% points. Its count includes its share of the bonds, so a formally empty shell has one too.", "Energies are from the Fermi level, and states are counted down to −12 eV, or −17 for Zr 4d, Ti 3d, As 4s and As 4p. A shell may have gaps between its marks, so its centre is a mean and needn't be a level. Weight in a distant band can pull a mark far out, and the centre too.", "Densities of states are of both spins, and are converged to about 5%, except beside narrow peaks and in dips. Those at the Fermi level are averaged over about 0.1 eV, so beside a steep edge they take in its tail.", "The rest of the states lies in shells that aren't named, such as most elements' outer s, or in no orbital, as between the atoms. Most metals' empty p shells aren't projected on, so their neighbours' counts and shares take in part of that weight."], "values": {"filled_shells": {"Zr 4d": {"electrons_per_atom": 3.2, "centre_eV": -3.12, "lower_mark_eV": null, "upper_mark_eV": -0.7}, "Ti 3d": {"electrons_per_atom": 2.9, "centre_eV": -2.26, "lower_mark_eV": -6.1, "upper_mark_eV": -0.5}, "Ni 3d": {"electrons_per_atom": 8.9, "centre_eV": -2.29, "lower_mark_eV": -4.1, "upper_mark_eV": -1.0}, "As 4s": {"electrons_per_atom": 1.6, "centre_eV": -12.24, "lower_mark_eV": -13.1, "upper_mark_eV": -8.9}, "As 4p": {"electrons_per_atom": 3.8, "centre_eV": -4.44, "lower_mark_eV": -6.4, "upper_mark_eV": -1.6}}, "states_at_the_fermi_level_per_eV_per_atom": 0.24, "mean_states_per_eV_per_atom_in_ranges_from_the_fermi_level": {"−1.5 to 0 eV": 0.67, "−0.3 to 0 eV": 0.19, "0 to 0.3 eV": 0.57, "0 to 1.5 eV": 0.62}, "shares_at_the_fermi_level_percent": {"Ni 3d": 34, "Ti 3d": 25, "Zr 4d": 23, "As 4p": 12, "As 4s": 1, "the rest": 4}, "states_at_the_fermi_level_per_eV_per_atom_of_its_element": {"Zr 4d": 0.31, "Ti 3d": 0.66, "Ni 3d": 0.23, "As 4s": 0.007, "As 4p": 0.078}}, "structure": {"cell": {"a": 6.364, "b": 3.787, "c": 7.141, "beta": 90.43}, "sites": [["Zr", "1a", 0, 0, 0], ["Zr", "1b", 0.4652, 0.5, 0.5112], ["Ti", "1a", 0.5113, 0, 0.1359], ["Ni", "1a", 0.1291, 0, 0.3758], ["Ni", "1a", 0.5999, 0, 0.7666], ["Ni", "1b", 0.3424, 0.5, 0.8823], ["Ni", "1b", 0.8376, 0.5, 0.2639], ["As", "1a", 0.2208, 0, 0.6949], ["As", "1a", 0.7596, 0, 0.4458], ["As", "1b", 0.2252, 0.5, 0.1966], ["As", "1b", 0.7119, 0.5, 0.9349]], "relaxed_in": "r²SCAN", "starting_structure": "a calculated one from the Open Quantum Materials Database"}, "ground_state": {"method": "r²SCAN", "program": "our DFT code", "energy_above_hull_meV_per_atom": 37, "magnetic_order": "none"}, "notes_on_the_results": {"notes": ["Part of Zr 4d lies far down, among the s bands, which pull its lower mark down to −8.1 eV, so that isn't given as a value.", "Within 1.5 eV of the Fermi level the density of states, per eV and atom and averaged over about 0.1 eV, is highest (1.10) at the lower end of that range. Within 1.5 eV of the Fermi level it is lowest (0.17) at −0.10 eV."]}, "run_times": {"this_property": ["Our DFT code, r²SCAN single point with density of states (11 atoms, 270 k-points, 1,683-point k-mesh for the density of states): 73 s on 16 vCPUs (AMD EPYC)."]}}